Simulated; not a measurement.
{"formula": "Li5SiP3", "space_group": "Cc", "property": "electric field gradients and quadrupole couplings", "method": {"name": "r²SCAN", "program": "dft", "known_error": "In our tests on 74 crystals, 83 quadrupole couplings of various elements lay typically 10% from the measured ones, and within 25% four times in five, though small ones can be far off."}, "notes": ["The gradients are for atoms at rest. Vzz is the tensor's principal value of largest size. A coupling is the size of eQVzz/h, for the isotope's tabulated quadrupole moment Q (Stone, IAEA, INDC(NDS)-0833, 2021). A site's number counts its element's sites in the structure's order.", "The remaining notes are on the crystal's structure and ground state.", "The gap in r²SCAN is typically 20 to 30% too narrow, by our tests."], "caution": "Some of these results are doubtful; see the notes after them.", "values": {"sites": {"Li1": {"Vzz_1e21_V_per_m2": -0.048, "asymmetry": 0.55, "Vzz_axis": "at 15° to its shortest bond (to P)", "isotope": "7Li", "quadrupole_coupling_size_MHz": 0.047, "highest_NQR_line_MHz": 0.024}, "Li2": {"Vzz_1e21_V_per_m2": -0.117, "asymmetry": 0.89, "Vzz_axis": "at 30° to its shortest bond (to P)", "isotope": "7Li", "quadrupole_coupling_size_MHz": 0.114, "highest_NQR_line_MHz": 0.064}, "Li3": {"Vzz_1e21_V_per_m2": -0.034, "asymmetry": 0.69, "Vzz_axis": "at 31° to its shortest bond (to P)", "isotope": "7Li", "quadrupole_coupling_size_MHz": 0.033, "highest_NQR_line_MHz": 0.018}, "Li4": {"Vzz_1e21_V_per_m2": 0.078, "asymmetry": 0.14, "Vzz_axis": "at 67° to its shortest bond (to P)", "isotope": "7Li", "quadrupole_coupling_size_MHz": 0.076, "highest_NQR_line_MHz": 0.038}, "Li5": {"Vzz_1e21_V_per_m2": -0.044, "asymmetry": 0.81, "Vzz_axis": "at 27° to its shortest bond (to P)", "isotope": "7Li", "quadrupole_coupling_size_MHz": 0.043, "highest_NQR_line_MHz": 0.024}, "Si": {"Vzz_1e21_V_per_m2": 8.04, "asymmetry": 0.07}, "P1": {"Vzz_1e21_V_per_m2": -5.68, "asymmetry": 0.8}, "P2": {"Vzz_1e21_V_per_m2": -5.52, "asymmetry": 0.86}, "P3": {"Vzz_1e21_V_per_m2": 5.91, "asymmetry": 0.87}}}, "structure": {"cell": {"a": 12.791, "b": 5.922, "c": 8.636, "beta": 109.54}, "sites": [["Li", "4a", 0, 0.2115, 0], ["Li", "4a", 0.154, 0.2377, 0.355], ["Li", "4a", 0.1757, 0.2658, 0.8642], ["Li", "4a", 0.3238, 0.2359, 0.194], ["Li", "4a", 0.3392, 0.2605, 0.6928], ["Si", "4a", 0.4989, 0.1714, 0.0795], ["P", "4a", 0.156, 0.4893, 0.6019], ["P", "4a", 0.3424, 0.0095, 0.9482], ["P", "4a", 0.4985, 0.4593, 0.2326]], "relaxed_in": "r²SCAN", "starting_structure": "a calculated one from the Materials Project"}, "ground_state": {"method": "r²SCAN", "program": "dft", "energy_above_hull_meV_per_atom": 33, "magnetic_order": "none"}, "notes_on_the_results": {"notes": ["Where the asymmetry is near 1, Vzz's sign and axis say little.", "The remaining notes are on the crystal's structure and ground state.", "The crystal lies 33 meV per atom above another structure of this formula, one from OQMD in space group P2_1/c."]}, "run_times": {"this_property": ["r²SCAN single point with electric field gradients (18 atoms, 147 k-points): 4 s on 16 vCPUs (AMD EPYC)."]}}